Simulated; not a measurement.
{"formula": "PbScO2F", "space_group": "P4mm", "property": "effective masses", "method": {"name": "r²SCAN without spin–orbit coupling or phonons, as the bare bands' conductivity masses, averaged over each edge's carriers at 300 K", "program": "The DFT code and BoltzTraP2 26.3.1", "known_error": "Without spin–orbit coupling, masses in compounds of Tl, Pb, Bi, Po or At can be far off, and in our tests on two lead chalcogenides were about four times the measured ones or more."}, "notes": ["A carrier's mass is the harmonic mean over directions.", "The distance to the next band is the least at one k-point, among the states within 0.1 eV of the edge.", "Spin–orbit coupling on its heavy atoms can change the masses markedly.", "Coordinates of k are in the reciprocal axes of the conventional cell.", "The remaining notes are on the crystal's structure and ground state.", "The gap in r²SCAN is typically 20 to 30% too narrow, by our tests.", "With spin–orbit coupling a gap in r²SCAN is usually too narrow, so it needn't be nearer the real one than the gap without."], "structure": {"cell": {"a": 4.093, "c": 4.358}, "sites": [["Pb", "1a", 0, 0, 0], ["Sc", "1b", 0.5, 0.5, 0.3793], ["O", "2c", 0.5, 0, 0.2984], ["F", "1b", 0.5, 0.5, 0.8444]], "relaxed_in": "r²SCAN", "starting_structure": "a calculated one from the Open Quantum Materials Database"}, "values": {"electron_mass_mₑ": 0.39, "electron_masses_by_direction_mₑ": {"in the ab plane": 0.44, "along c": 0.32}, "electron_density_of_states_mass_mₑ": 0.39, "effective_density_of_conduction_states_at_300_K_per_cm3": 6.1e+18, "conduction_bottom_at": "Z", "distance_to_the_next_conduction_band_eV": 1.33, "hole_mass_mₑ": 1.2, "hole_masses_by_direction_mₑ": {"in the ab plane": 1.5, "along c": 0.84}, "hole_density_of_states_mass_mₑ": 3.0, "effective_density_of_valence_states_at_300_K_per_cm3": 1.3e+20, "valence_top_at": "near k = (0.19, 0, 0.5)", "distance_to_the_next_valence_band_eV": 0.85}, "ground_state": {"method": "r²SCAN", "program": "dft", "energy_above_hull_meV_per_atom": 29, "magnetic_order": "none"}, "run_times": {"this_property": ["r²SCAN single point with band energies, 7 runs (5 atoms, 128 k-points): from 5 s (bands at 1 k-point) to 21 s (bands at 216 k-points) on 4 vCPUs (Intel Xeon), summing to 83 s.", "BoltzTraP2, band interpolation and Boltzmann transport (5 atoms, 2 bands, 557 irreducible k-points): 26 s on 4 vCPUs (Intel Xeon).", "Together these used 7.3 vCPU-minutes."]}}